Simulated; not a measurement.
{"formula": "YMgRh4In2", "space_group": "P4/mmm", "property": "Raman spectrum", "method": {"name": "harmonic modes at Γ, from force constants by perturbation theory in r²SCAN", "program": "The DFT code, with our own scripts for the modes and their symmetries", "known_error": "In our tests on 8 metals, half of 23 measured Raman lines were met within 2.1%, but three were 13 to 15% off."}, "notes": ["The lines' areas aren't calculated.", "The k-points can move a metal's low modes far: in our tests a denser mesh raised one by half in one metal, and made a large imaginary one real in another."], "caution": "Some of these results are doubtful; see the notes after them.", "structure": {"cell": {"a": 4.551, "c": 6.475}, "sites": [["Y", "1a", 0, 0, 0], ["Mg", "1d", 0.5, 0.5, 0.5], ["Rh", "4i", 0, 0.5, 0.2624], ["In", "1b", 0, 0, 0.5], ["In", "1c", 0.5, 0.5, 0]], "relaxed_in": "r²SCAN", "starting_structure": "a calculated one from the Open Quantum Materials Database"}, "values": {"lines_allowed_by_symmetry": 4, "strongest_line_cm-1": null, "strongest_line_percent_of_area": null, "strongest_line_efficiency_1e-9_per_cm_per_sr": null, "total_efficiency_1e-9_per_cm_per_sr": null, "lines": [{"frequency_cm-1": 123, "symmetry": "Eg", "kinetic_energy_and_motion": "Rh 100%"}, {"frequency_cm-1": 157, "symmetry": "A1g", "kinetic_energy_and_motion": "Rh 100%"}, {"frequency_cm-1": 157, "symmetry": "B1g", "kinetic_energy_and_motion": "Rh 100%"}, {"frequency_cm-1": 160, "symmetry": "Eg", "kinetic_energy_and_motion": "Rh 100%"}], "optical_modes_by_where_symmetry_allows_them": {"Raman": "A1g + B1g + 2Eg", "infrared": "4A2u + 5Eu", "neither Raman nor infrared": "B2u"}}, "ground_state": {"method": "r²SCAN", "program": "dft", "energy_above_hull_meV_per_atom": 0, "magnetic_order": "none"}, "notes_on_the_results": {"notes": ["In r²SCAN the crystal has no gap, so any laser would be in resonance.", "A separate calculation of its harmonic spectrum, by frozen waves, found no imaginary mode at its own wavevectors."]}, "run_times": {"this_property": ["r²SCAN DFPT Γ-point phonons with their ground state (8 atoms, 640 k-points): 11 min on 16 vCPUs (Intel Xeon)."]}}